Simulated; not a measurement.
{"formula": "W5Al", "space_group": "Cmmm", "property": "optical response and colour of a metal", "method": {"name": "r²SCAN", "program": "dft", "known_error": "In our tests on 21 metals, its reflectance near 633 nm missed the measured one by 4 percentage points in the median, but by 19 to 28 in copper, TiN and AuAl₂, and in an earlier test by 38 in VN."}, "notes": ["The spectrum is that of independent particles, without local fields or spin–orbit coupling. The free electrons' damping isn't calculated, but taken as 0.1 eV. The transitions between bands are smeared by 0.1 eV, and their lifetimes, which would smooth peaks and dips, are left out.", "A reflectance is a flat surface's at normal incidence, and the colour is that of its mirror reflection in daylight. They and ε are means over polarisations. The film is free-standing and has that mean ε, and the sunlight is AM1.5G. The sphere is far smaller than the wavelength, and a value for a range is a mean over photon energy.", "The lowest plasmon is taken as the first energy at which ε₁ rises through zero with an ε₂ under 2, or under 5 if that zero is sharp."], "structure": {"cell": {"a": 3.176, "b": 13.302, "c": 4.459}, "sites": [["W", "2a", 0, 0, 0], ["W", "4i", 0, 0.3382, 0], ["W", "4j", 0, 0.171, 0.5], ["Al", "2c", 0.5, 0, 0.5]], "relaxed_in": "r²SCAN", "starting_structure": "a calculated one from the Alexandria database"}, "values": {"unscreened_plasma_energy_of_free_electrons_eV": 4.02, "least_unscreened_plasma_energy_over_polarisations_eV": 3.23, "polarisation_of_plasmon_and_onset": "along a", "lowest_plasmon_eV": null, "interband_onset_eV": null, "reflectance_percent": {"450 nm": 58, "550 nm": 58, "633 nm": 59, "650 nm": 59}, "permittivity_at_633_nm": {"ε1": 8.3, "ε2": 35}, "interband_ε2": {"0.5 eV": 60, "0.75 eV": 50, "1 eV": 41, "1.25 eV": 32, "1.5 eV": 27, "2 eV": 34, "3 eV": 19, "5 eV": 17}, "colour_CIELAB": {"L*": 81, "a*": 1, "b*": 1, "C*": 2}, "sunlight_absorbed_by_an_opaque_piece_percent": 41, "daylight_through_a_10_nm_film_percent": 13, "width_of_hyperbolic_range_eV": 0.0, "absorption_of_a_small_sphere_in_water_um2_per_um3": {"400 to 700 nm": 9.5, "700 to 1350 nm": 3.7}, "mean_interband_ε2_from_800_to_2500_nm": 41}, "ground_state": {"method": "r²SCAN", "program": "dft", "energy_above_hull_meV_per_atom": 96, "magnetic_order": "none"}, "notes_on_the_results": {"notes": ["The free electrons' plasma energy is 4.02 eV (4.5 along a, 3.2 along b and 4.2 along c). The plasmon is given for light polarised along a, where the crystal conducts best. That polarisation's ε₁ first rises through zero at 0.90 eV, but with an ε₂ of 49 that is too damped to count as a plasmon. That polarisation has no plasmon up to 24 eV.", "Up to 8 eV, the mean ε₂ of the transitions between bands has local peaks of 36 at 1.9 eV and 22 at 4.1 eV. For light polarised along a, the ε₂ of the transitions between bands is already over 1 at 0.3 eV, the lowest energy that is looked at, so no onset is given.", "At 633 nm, depending on the polarisation, it reflects 60% along a, 62% along b and 56% along c, a contrast of 6 points.", "The absorption of a small sphere of it in water has no strong, clear peak between 0.5 and 5 eV, but rises to 31 μm² per μm³ by 5 eV. The sphere's plasmon needs ε₁ near −3.5 and a small ε₂.", "From 0.43 eV to 1.34 eV, ε₁ is negative for one polarisation and positive for another, and that is the widest of several such stretches. But to count as hyperbolic it has to be larger in size than ε₂ in both, and no such range is 0.05 eV wide. Within that stretch it comes nearest at 0.58 eV, where ε is −21 + 72i along a, 19 + 58i along b and −21 + 66i along c."]}, "run_times": {"this_property": ["r²SCAN single point with independent-particle optics (6 atoms, 756 k-points, 378-point k-mesh for the optics, 92 bands, k·p interpolation between the k-points): 82 s on 4 vCPUs (AMD EPYC)."]}}